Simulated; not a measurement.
{"property": "XPS core-level shifts at a defect", "host": "β-Si₃N₄", "formula": "Si3N4", "space_group": "P6_3/m", "defect": "C on a site of Si next to P on a site of Si", "symbol": "C_Si–P_Si(+1)", "charge": 1, "series": ["Core-level shifts of C in β-Si₃N₄", "Core-level shifts of P in β-Si₃N₄", "Core-level shifts of the host's atoms around a guest on a site of Si next to P on a site of Si in β-Si₃N₄"], "method": "Every value is calculated by DFT, and not measured, in the plane-wave PAW program VASP 6.6.1. The cell has 168 sites, on a lattice from r²SCAN in our DFT code, with one mean-value k-point, a cutoff of 410 eV and the PAW files C, N, P_GW and Si_GW. The start is the lowest state of this charge in an earlier search of many sites, shapes and spins, in r²SCAN and HSE06. Its relaxation is in the meta-GGA r²SCAN, as a closed shell. That state's bonds, charges and core levels are used to choose at most three atoms, within 5.5 Å of the defect. On that structure, r²SCAN, the screened hybrid HSE06 and the GGA PBEsol give each one's binding energy as the difference of two total energies (ΔSCF), without and with a whole core hole. Its electron leaves the cell, the valence electrons relax, and the atoms and the other core electrons are held. The hole has no spin, and there is no spin–orbit coupling. Such an energy holds a constant of the PAW file, so only its shift is given, from a reference in the same supercell. Our own code aligns each cell with the perfect one by its far atoms' core levels, and takes out the potential of a charged defect's images, as Kumagai and Oba's point charges (Phys. Rev. B 89, 195205) in the crystal's calculated static permittivity. Bader charges are from critic2, with the smooth valence density summed in the whole density's basins, so they can differ from all-electron ones. The warm-ups start from neutral atoms' density, which in a charged cell draws a harmless warning from VASP's mixer (BRMIX).", "definitions": "A positive shift is to a higher binding energy. It's that between two peaks of one sample, with one Fermi level, in the limit of few defects. A defect that moves the Fermi level also moves all the peaks together, which isn't counted. A charged defect's own potential is counted, with no screening by free carriers or by a nearby defect of the other sign. The initial-state part is from the Kohn–Sham core level in the ground state, and the screening part is the rest, which is negative where the electrons screen the hole better than at the reference. The final state is the one that an SCF with a closed shell reached, and there are no satellites, widths or intensities. Few atoms lie beside a dilute defect, so a shift doesn't show that its peak could be seen. A small v is a vacancy.", "lab_check": "This method missed its lab check, whose mark was a mean miss of 25%. On 36 shifts of a host's atom with one or two known bonds changed, r²SCAN's mean miss was 0.63 eV, or 56% of the measured shifts' mean size (59% in HSE06 and 52% in PBEsol). Of the 34 that were measured at 0.3 eV or more, it gave 33 the right sign and 1 almost no shift, but it gave the smaller shift of Si–H in silicon the wrong sign. All are lines of O, C, Si, Ge or As, so no metal's line was checked, and none was measured at a lone defect in a bulk crystal. They are of the same bond at a surface, at an interface or in a film, where its strain, screening and charge differ. Our shift was too large in 13 of the 14 where our defect was charged (mostly O–H), and too small in 15 of the 22 where it was neutral. On 6 shifts between two forms of a guest, mostly in heavily doped or implanted samples, r²SCAN's mean miss was 2.55 eV (89%), with every sign right. Most of that miss is from two shifts in SiO₂ between forms of opposite charge, which it made about 2.5 times too large.", "known_error": "In our tests in r²SCAN, a cell about twice as large moved 35 shifts at 16 charged defects by a mean 0.02 eV (1.5% of their mean size) and at most 0.08, and 12 shifts at 6 neutral ones by a mean 0.04 eV (6%) and at most 0.15, at a deep defect in silicon. A cutoff of 600 eV with harder PAW files for the light elements moved 20 shifts by a mean 0.01 eV (0.7%). Like atoms' core levels in the perfect cells differ by up to 0.04 eV, and mostly by under 0.01, so a shift of under 0.1 eV means little. Searching 61 defects again, with three times the random moves, found a lower state at 7 of their 183 stable charges (4%).", "notes": ["In our tests on a few gas molecules, the frozen core of this PAW file for P made P 2p shifts about 8% larger than all-electron ΔSCF's in PySCF."], "lines": [{"line": "C 1s", "atom": "C1", "which": "the defect's own C", "neighbours_in_r²SCAN": "3 N at 1.38 to 1.41 Å", "Bader_charge_in_r²SCAN_e": 1.56, "against": "the line of C_Si(0) in the same crystal", "shift_eV": {"r²SCAN": -0.06, "HSE06": 0.18, "PBEsol": -0.24}, "agreement_between_methods": "The three methods disagree on the sign. They span 0.42 eV, or 262% of their mean size.", "parts_in_r²SCAN_eV": {"initial_state": 0.14, "screening": -0.2}, "alignment_and_images_included_in_r²SCAN_eV": 0.41, "reference_sites_in_r²SCAN": [{"neighbours": "4 N at 1.52 to 1.54 Å", "Bader_charge_e": 1.2}]}, {"line": "P 2p", "atom": "P2", "which": "the defect's own P", "neighbours_in_r²SCAN": "4 N at 1.55 to 1.69 Å", "Bader_charge_in_r²SCAN_e": 3.45, "against": "the line of P_Si(+1) in the same crystal", "shift_eV": {"r²SCAN": -1.06, "HSE06": -1.07, "PBEsol": -1.0}, "agreement_between_methods": "The three methods agree on the sign. They span 0.07 eV, or 7% of their mean size.", "parts_in_r²SCAN_eV": {"initial_state": -1.08, "screening": 0.02}, "alignment_and_images_included_in_r²SCAN_eV": -0.09, "reference_sites_in_r²SCAN": [{"neighbours": "4 N at 1.65 to 1.66 Å", "Bader_charge_e": 3.45}]}, {"line": "N 1s", "atom": "N6", "which": "the N whose bonds the defect changes most, or one of several such, which is on or near a site of its own, 1.5 Å from the nearest part of the defect", "neighbours_in_r²SCAN": "1 P at 1.55 Å and 1 Si at 1.67 Å", "Bader_charge_in_r²SCAN_e": -2.13, "against": "the line of N on the same kind of site in the perfect crystal", "shift_eV": {"r²SCAN": -0.7, "HSE06": -0.73, "PBEsol": -0.65}, "shift_from_the_mean_line_of_all_its_sites_eV": {"r²SCAN": -1.0, "HSE06": -1.03, "PBEsol": -0.94}, "agreement_between_methods": "The three methods agree on the sign. They span 0.08 eV, or 12% of their mean size.", "parts_in_r²SCAN_eV": {"initial_state": -0.59, "screening": -0.11}, "alignment_and_images_included_in_r²SCAN_eV": 0.34, "reference_sites_in_r²SCAN": [{"share": 0.75, "neighbours": "3 Si at 1.73 to 1.74 Å", "Bader_charge_e": -2.31, "shift_from_the_mean_eV": 0.1}, {"is_this_atom's": true, "share": 0.25, "neighbours": "3 Si at 1.73 Å", "Bader_charge_e": -2.31, "shift_from_the_mean_eV": -0.3}]}], "structure_in_r²SCAN": {"shape": "One C lies 0.65 Å from a 4-fold site of Si, with 3 N at 1.38 to 1.41 Å. One P lies on a 4-fold site of Si, with 4 N at 1.55 to 1.69 Å. Those two atoms are 3.54 Å apart.", "largest_force_eV_per_Å": 0.02, "triplet_above_the_closed_shell_at_this_structure_and_k_point_eV": 3.36, "nearest_and_most_shifted_atoms": {"columns": "atom, x, y and z (Å from the defect's middle), Bader charge (e), and initial-state shift (eV; C 1s, N 1s, P 2p and Si 2p) from its own site in the perfect crystal, or for one of the defect's own atoms from its reference", "rows": ["C1 -0.913 1.516 0.002 +1.56 +0.14", "P2 0.913 -1.516 -0.002 +3.45 -1.08", "N3 -1.721 0.397 0.001 -1.85 +2.05", "N4 -0.573 2.115 -1.225 -1.81 +1.89", "N5 -0.574 2.115 1.229 -1.81 +1.88", "N6 1.161 0.010 0.002 -2.13 -0.59", "N7 2.378 -2.346 -0.005 -2.26 +0.81", "N8 0.078 -2.030 -1.378 -2.24 +1.07", "N9 0.078 -2.031 1.374 -2.24 +1.07", "Si10 -0.568 3.914 -1.404 +3.07 +0.63", "Si11 -0.568 3.915 1.408 +3.07 +0.63", "Si12 -2.550 -0.269 1.466 +3.08 +0.73", "Si13 -2.550 -0.268 -1.464 +3.08 +0.73", "Si14 -0.363 1.198 2.808 +3.07 +0.89", "Si15 -0.363 1.197 -2.805 +3.07 +0.89", "Si16 0.857 -1.516 2.877 +3.08 +0.60"]}, "references": {"C_Si(0)": "One C lies on a 4-fold site of Si, with 4 N at 1.52 to 1.54 Å.", "P_Si(+1)": "One P lies on a 4-fold site of Si, with 4 N at 1.65 to 1.66 Å."}, "primitive_cell_Å": ["0.0000 0.0000 -2.9061", "3.8027 -6.5865 0.0000", "-7.6055 0.0000 0.0000"], "supercell_matrix": [[0, 2, 1], [0, 1, -1], [-4, -1, 0]], "nearest_image_Å": 13.2}, "run_times": ["r²SCAN relaxation in VASP, with core levels and a triplet's single point, 2 runs (168 atoms): 743 to 785 s each on 16 vCPUs (AMD EPYC).", "r²SCAN relaxation of the perfect cell in VASP, with core levels and Bader charges (168 atoms): 447 s on 16 vCPUs (AMD EPYC).", "r²SCAN relaxation in VASP, with core levels, a triplet's single point and Bader charges (168 atoms): 821 s on 16 vCPUs (AMD EPYC).", "r²SCAN single point in VASP, and its Bader charges in critic2, 4 runs (168 atoms): 211 to 270 s each on 16 vCPUs (AMD EPYC).", "r²SCAN single points without a core hole and with each, in VASP, from a semilocal warm-up, 4 runs (168 atoms): 357 to 740 s each on 16 vCPUs (AMD EPYC, Intel Xeon).", "HSE06 single point without a core hole, in VASP, from a semilocal warm-up, 4 runs (168 atoms): 534 to 839 s each on 16 vCPUs (AMD EPYC, Intel Xeon).", "HSE06 single point with a core hole, in VASP, from a semilocal warm-up, 7 runs (168 atoms): 616 to 1,046 s each on 16 vCPUs (AMD EPYC, Intel Xeon).", "PBEsol single points without a core hole and with each, in VASP, from a semilocal warm-up, 4 runs (168 atoms): 196 to 544 s each on 16 vCPUs (AMD EPYC, Intel Xeon).", "PBEsol single point without a core hole, in VASP, from a semilocal warm-up (168 atoms): 168 s on 16 vCPUs (AMD EPYC)."]}